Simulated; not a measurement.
{"formula": "Na3WO4Cl", "space_group": "P4/nmm", "property": "relaxed structure and ground state", "method": {"name": "rev-vdW-DF2", "program": "VASP 6.6.1", "in_general": "The crystal is relaxed with density functional theory in VASP, a plane-wave PAW code, using rev-vdW-DF2, a nonlocal van der Waals functional, with spin. DFT starts from a learned potential's guess (PET-MAD or PET-OMat) where that lies near the starting structure, and from the starting structure too where the guess goes far. A few collinear magnetic orders are tried wherever a moment survives, and the relaxation keeps the starting symmetry unless such an order lowers it. All this is at 0 K, for perfectly ordered crystals, without zero-point energy, spin–orbit coupling or a Hubbard U. VASP gives the energies, forces and stresses, and our own optimiser moves the atoms and the cell, with the stress corrected for the finite cutoff."}, "values": {"volume_Å3_per_atom": 16.72, "density_g_per_cm3": 3.89, "formation_energy_eV_per_atom": -2.21, "band_gap_eV": 4.58, "least_direct_gap_eV": 4.61, "magnetic_order": "none"}, "structure": {"origin_choice": 2, "cell": {"a": 7.511, "c": 5.334}, "sites": [["Na", "2c", 0.25, 0.25, 0.3556], ["Na", "4d", 0, 0, 0], ["W", "2b", 0.75, 0.25, 0.5], ["O", "8i", 0.25, 0.559, 0.2977], ["Cl", "2c", 0.25, 0.25, 0.8396]], "relaxed_in": "rev-vdW-DF2", "starting_structure": "a measured one from the Crystallography Open Database", "before_relaxation": {"space_group": "P4/nmm", "origin_choice": 2, "cell": {"a": 7.518, "c": 5.36}, "sites": [["Na", "2c", 0.25, 0.25, 0.3603], ["Na", "4d", 0, 0, 0], ["W", "2b", 0.75, 0.25, 0.5], ["O", "8i", 0.25, 0.5611, 0.3019], ["Cl", "2c", 0.25, 0.25, 0.8435]]}}, "measured": ["Measured at an unlisted temperature: a = 7.518 Å and c = 5.360 Å (Han et al., Journal of Solid State Chemistry, 2016; COD 1561544). The relaxed volume is 0.7% smaller. In the measured cell, the relaxed fractional coordinates put every atom within 0.03 Å of its measured place."], "notes_on_the_results": {"notes": ["Relaxed Na₃WO₄Cl: space group P4/nmm, 18 atoms in the primitive cell, 16.72 Å³ per atom, 3.89 g/cm³", "Neighbours: Na1 has 4 O at 2.34 Å and 2 Cl at 2.58 and 2.75 Å [NaO₄Cl₂ octahedron, angles 82 to 98°]. Na2 has 4 O at 2.50 Å and 2 Cl at 2.79 Å [NaO₄Cl₂ octahedron, angles 79 to 101°]. W has 4 O at 1.80 Å [WO₄ tetrahedron]. O has 1 W at 1.80 Å and 3 Na (1 at 2.34 and 2 at 2.50 Å). Cl has 6 Na (1 at 2.58, 1 at 2.75 and 4 at 2.79 Å). The shortest Na–Na distance is 3.26 Å and Na–W 3.76 Å.", "Formation energy: −2.210 eV per atom, from bcc Na (space group Im-3m), bcc W (space group Im-3m), O₂ molecules and Cl₂ molecules.", "Magnetism: no moments survive from a start with parallel spins.", "Band gap (rev-vdW-DF2): 4.58 eV, indirect, from Z to Γ. The least direct gap is 4.61 eV, at Γ."]}, "run_times": {"this_calculation": ["VASP, rev-vdW-DF2 single point, 2 runs (18 atoms): 51 s (72 k-points) and 2.7 min (16 k-points, spin-polarised, light settings) on 32 vCPUs (Intel Xeon).", "The learned potential PET-OMat, finite-difference Hessian to precondition DFT's relaxation (18 atoms): 10 s on 4 vCPUs (Intel Xeon).", "VASP, rev-vdW-DF2 relaxation (18 atoms, 16 k-points, 3 steps): 88 s on 32 vCPUs (Intel Xeon).", "VASP, rev-vdW-DF2 single point with band energies (18 atoms, 45 k-points, bands at 61 k-points): 2.8 min on 32 vCPUs (Intel Xeon).", "Together these used 4.2 vCPU-hours."]}}